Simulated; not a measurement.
{"formula": "Y2NiPd3Ga4", "space_group": "P-4m2", "property": "magnetic ground state among collinear orders", "method": {"name": "r²SCAN", "program": "dft", "known_error": "On metals of V to Ni other than oxides and halides in our tests, it told rightly whether a magnet has a net moment or is an antiferromagnet in 82 of 96, made strong magnets' net moments 14% too large on average, and gave moments to 13 of 22 that have no magnetic order. Its competing phases and elements may have used any of our builds. Put on one zero, their energies agreed within 0.13 meV per atom in nine of ten, but about one magnetic run in fifty ended in another state."}, "notes": ["The moments are spins alone, and a site's is that within a sphere whose radius is about 0.4 of its atom's shortest bond.", "A label such as Pd1 counts that element's sites, in the structure's order.", "Plain r²SCAN's moments in the antiferromagnetic metals that we tested were about right where the measured ones are large, but 1 to 2 μB too high where those are about 2 μB or less. Plain r²SCAN also gives moments, small or large, to many metals that have no magnetic order."], "caution": "Some of these results are doubtful; see the notes after them.", "structure": {"cell": {"a": 4.089, "c": 10.65}, "sites": [["Y", "2g", 0, 0.5, 0.2456], ["Ni", "1a", 0, 0, 0], ["Pd", "1b", 0.5, 0.5, 0], ["Pd", "2g", 0, 0.5, 0.642], ["Ga", "1c", 0.5, 0.5, 0.5], ["Ga", "1d", 0, 0, 0.5], ["Ga", "2g", 0, 0.5, 0.8741]], "relaxed_in": "r²SCAN", "starting_structure": "a calculated one from the Alexandria database"}, "values": {"magnetic_order": "antiferromagnetic", "kind_of_order_is_decided_in_this_method": false, "net_moment_μB_per_formula_unit": 0.0, "site_moments_μB": {"Ni": [0.3, -0.3], "Pd1": [0.07, -0.07]}, "list_of_orders": [{"order": "spins opposed in all of the Ni–Ni pairs at 4.09 Å and none at 10.65 Å", "energy_meV_per_magnetic_atom": -2.2}, {"order": "the ground state's order (spins opposed in none of the Ni–Ni pairs at 4.09 Å and half at 10.65 Å)", "energy_meV_per_magnetic_atom": -0.5}, {"order": "spins opposed in none of the Ni–Ni pairs at 4.09 Å and all at 10.65 Å", "energy_meV_per_magnetic_atom": -0.2}, {"order": "parallel spins", "energy_meV_per_magnetic_atom": 0}]}, "ground_state": {"method": "r²SCAN", "program": "dft", "energy_above_hull_meV_per_atom": 39}, "notes_on_the_results": {"notes": ["By their coarse meshes of k-points, the list's energies can be several meV off.", "The magnetic order is undecided, since the lowest states are too close to rank with confidence. One of them has a net moment of 0.3 μB per formula unit, and the values are for another. Spins are parallel out to 9.14 Å, and opposed in half of the Ni–Ni pairs at 10.65 Å and in half at 11.41 Å. The spins form (001) layers 10.6 Å apart, two up and two down. DFT often gives a metal weak moments that the real one lacks, so this one's may not be real.", "This is the lowest state found from eight collinear starts. The list's distances and energies, per Ni, are from rougher runs with fewer k-points, on the structure relaxed from parallel spins. With the full k-points, and relaxed only where that promised a gain, this state lies 0.3 meV per Ni below parallel spins. Relaxing this order promised next to no gain, so its structure is the one to which the parallel start relaxed. The order that is lowest in the list ends 4.4 meV per Ni above this one. The list leaves out further states, from +6.9 up."]}}